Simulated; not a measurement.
{"formula": "C16H15N5O", "space_group": "P-1", "property": "refractive index and optical absorption", "method": {"name": "r²SCAN+rVV10 by independent particles, moved to HSE06's gap, without excitons, local fields, phonons or spin–orbit coupling", "program": "dft", "known_error": "In our tests on three crystals of molecules or rare-gas atoms the refractive index was 6 to 9% too high, partly because their relaxed cells are denser than the measured ones."}, "notes": ["Local fields, which are strong in a molecule or a molecular ion, would lower the index most along its bonds, and can halve the birefringence, though they hardly changed a carbonate's.", "The onsets rest on HSE06's gap, which is too narrow in such crystals, and leave out excitons, which lower a real edge and so take back much of that error, or reverse it. In our two tests, that gap lay 0.3 and 0.4 eV above the measured edge of absorption.", "The remaining notes are on the crystal's structure and ground state.", "In a crystal of molecules, the gap in r²SCAN+rVV10 was typically 35 to 45% narrower than by G₀W₀ in our tests."], "caution": "Some of these results are doubtful; see the notes after them.", "values": {"refractive_index_at_long_wavelengths": 1.79, "electronic_permittivity": 3.19, "refractive_index_at_589_nm": 1.83, "refractive_index_at_589_nm_by_polarisation": {"at 46° from c": 1.62, "at 20° from a": 1.84, "at 46° from b": 2.02}, "birefringence_at_long_wavelengths": 0.355, "birefringence_at_589_nm": 0.403, "abbe_number": 22, "onset_of_direct_absorption_at_1_per_μm_eV": 3.72, "onset_above_band_gap_eV": 0.1, "onset_of_direct_absorption_at_10_per_μm_eV": 4.68, "direct_absorption_at_589_nm_per_μm": 0, "efficiency_of_an_ideal_solar_cell_0.5_μm_thick_by_direct_absorption_percent": 0.4}, "structure": {"cell": {"a": 6.159, "b": 8.26, "c": 13.334, "alpha": 92.34, "beta": 95.28, "gamma": 94.47}, "sites": [["C", "2i", 0.0452, 0.1227, 0.1319], ["C", "2i", 0.1252, 0.3048, 0.0068], ["C", "2i", 0.0948, 0.7175, 0.0349], ["C", "2i", 0.1637, 0.3286, 0.4647], ["C", "2i", 0.2006, 0.2254, 0.0907], ["C", "2i", 0.1745, 0.8999, 0.9083], ["C", "2i", 0.2406, 0.0033, 0.2825], ["C", "2i", 0.2369, 0.6008, 0.7313], ["C", "2i", 0.253, 0.0554, 0.4676], ["C", "2i", 0.2538, 0.2053, 0.536], ["C", "2i", 0.2478, 0.8199, 0.994], ["C", "2i", 0.2779, 0.4487, 0.7655], ["C", "2i", 0.3622, 0.5211, 0.292], ["C", "2i", 0.4038, 0.3672, 0.326], ["C", "2i", 0.3944, 0.6934, 0.6851], ["C", "2i", 0.4789, 0.3877, 0.7533], ["H", "2i", -0.0144, 0.3217, 0.4611], ["H", "2i", 0.0796, 0.6482, 0.7383], ["H", "2i", 0.1449, 0.6507, 0.1003], ["H", "2i", 0.1542, 0.3755, 0.7998], ["H", "2i", 0.1578, 0.1816, 0.599], ["H", "2i", 0.2383, 0.3871, 0.972], ["H", "2i", 0.2266, 0.8795, 0.3082], ["H", "2i", 0.2315, 0.4533, 0.4826], ["H", "2i", 0.2039, 0.5664, 0.3009], ["H", "2i", 0.3695, 0.243, 0.1225], ["H", "2i", 0.3856, 0.0217, 0.2414], ["H", "2i", 0.3587, 0.8098, 0.6558], ["H", "2i", 0.4238, 0.2387, 0.5654], ["H", "2i", 0.4158, 0.8391, 0.0272], ["H", "2i", 0.5086, 0.2679, 0.7793], ["O", "2i", 0.251, 0.9129, 0.4893], ["N", "2i", 0.0536, 0.0277, 0.2129], ["N", "2i", 0.1464, 0.0468, 0.7773], ["N", "2i", 0.228, 0.2751, 0.3641], ["N", "2i", 0.2556, 0.1079, 0.3721], ["N", "2i", 0.2837, 0.0051, 0.8492]], "relaxed_in": "r²SCAN+rVV10", "starting_structure": "a measured one from the Crystallography Open Database"}, "ground_state": {"method": "r²SCAN+rVV10", "program": "dft", "energy_above_hull_meV_per_atom": 256, "magnetic_order": "none"}, "notes_on_the_results": {"notes": ["Every transition is moved up by 0.94 eV, which makes the least direct gap 3.65 eV, as in HSE06. The band gap in HSE06 is 3.62 eV, and without phonons nothing is absorbed between the two.", "The transition across r²SCAN+rVV10's least direct gap, at Γ, is forbidden or nearly so: its Kane energy 2|p|²/m is under 0.01 eV. The first transition at that point whose mean Kane energy is 1 eV or more lies 1.07 eV higher.", "Some polarisation reaches 1 per μm at 3.65 eV, but from 4.01 to 4.62 eV none does, and only at 4.68 eV do they all. The first polarisation lies at 40° from a and the last at 39° from c, 59° apart. In between, the strongest absorption falls back to 0.00 per μm, at 4.16 eV.", "Up to 11 eV, the mean ε₂, smoothed by 0.1 eV, has peaks of 5.0 at 5.0 eV, 4.3 at 6.4 eV and 1.4 at 8.5 eV.", "A weaker band lies below the main absorption, and the onset at 1 per μm may be either's."]}, "run_times": {"this_property": ["HSE06 single point with band energies (74 atoms, 16 k-points, bands at 5 k-points): 52 s on 32 vCPUs (Intel Xeon).", "r²SCAN+rVV10 single point with independent-particle optics (74 atoms, 30 k-points, 279 bands, k·p interpolation between the k-points): 48 s on 16 vCPUs (AMD EPYC).", "r²SCAN+rVV10 single point with independent-particle optics (74 atoms, 30 k-points, 1 k-point for the optics, 101 empty bands): 43 s on 16 vCPUs (AMD EPYC).", "Together these used 52 vCPU-minutes."]}}